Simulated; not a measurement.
{"formula": "SmMgTl", "space_group": "P-62m", "property": "electron–phonon coupling and superconductivity", "method": {"name": "An attempt at harmonic phonons and their coupling to the electrons by linear response in r²SCAN, without spin–orbit coupling, and then at the isotropic Eliashberg equations, with an assumed μ* of 0.13, the conventional value (arXiv:cond-mat/9604124), which we take at the phonons' root mean square energy", "program": "our DFT code"}, "notes": ["Our DFT code relaxed the crystal again in r²SCAN, where its volume is the same. Linear response gave its harmonic phonons and their coupling to the electrons, on a mesh that stands for a supercell 14 Å wide. The electrons' smearing of 0.4 eV, with which the phonons were calculated, can hide a weak charge-density wave. For the sums over the Fermi surface, the phonons and their coupling were interpolated onto a much denser mesh.", "The 4f moments of Sm, which would break the pairs and could remove any transition, are left out. Spin–orbit coupling is left out, which may matter with Tl.", "The remaining notes are on the crystal's structure and ground state.", "Sm is calculated as trivalent, with its 4f electrons held in the core, so their moment and levels are left out. Its PAW file is pslibrary's, regenerated with an added f projector that was set by agreement with VASP.", "The ground state's values with spin–orbit coupling are our DFT code's without it, plus the changes that VASP finds in r²SCAN, since our DFT code can't add it with our PAW files that hold 4f electrons in the core."], "caution": "Some of these results are doubtful; see the notes after them.", "structure": {"cell": {"a": 7.632, "c": 4.693}, "sites": [["Sm", "3f", 0.4273, 0, 0], ["Mg", "3g", 0.7573, 0, 0.5], ["Tl", "1a", 0, 0, 0], ["Tl", "2d", "1/3", "2/3", 0.5]], "relaxed_in": "r²SCAN", "starting_structure": "a measured one from the Crystallography Open Database"}, "values": {"electron_phonon_coupling_lambda": null, "superconducting_temperature_without_4f_moments_K": null}, "ground_state": {"method": "r²SCAN", "program": "our DFT code", "energy_above_hull_meV_per_atom": 0, "magnetic_order_without_4f_moments": "none"}, "notes_on_the_results": {"notes": ["No value is given. It is a semimetal or a poor metal, with a plasma energy of 1.3 eV in r²SCAN, whose few carriers depend too much on the functional and the mesh.", "The run's numbers follow all the same. They may be far off.", "Coupling: λ = 0.08, with 0.10 states per eV per atom at r²SCAN's Fermi level. The phonons that couple have a logarithmic mean of 10.4 meV and a root mean square of 12.7 meV, so λ⟨ω²⟩ = 13 meV². That product goes inversely as the mass of the atoms that move, so it weighs light atoms most, and compares the strength of scattering only between crystals of like masses. The highest phonon is 32.6 meV.", "Phonons under 11.8 meV give half of λ. By wavevector, the 10% of the zone that couples most strongly gives half. The three lowest of the 27 branches give 16%. By the atoms that move, Sm gives 0.04, Mg gives 0.01 and Tl gives 0.03.", "Transition: the isotropic Eliashberg equations give none down to 0.1 K with an assumed repulsion of μ* = 0.13, or even 0.10.", "The coupling makes the electrons 1 + λ = 1.08 times as heavy, and with that their heat capacity over the temperature is γ = 0.73 mJ/(mol K²) per formula unit. The bands alone give a plasma energy of E = 1.3 eV and a Fermi speed of v = 0.41 × 10⁶ m/s, in the mean over directions. With no isotropic transition, no gap, penetration depth or coherence length is given.", "With an eighth of the points on the mesh for the Fermi surface, λ comes out 6% lower. That is usually mostly the coarser mesh's own error, and no error bar. The full mesh's density of states is within 3% of the converged one. The phonons' own mesh wasn't refined. At q = (0, 0, 0.5) and q = (0.5, 0, 0.5) in the reciprocal axes of the cell that is given, where a distortion would double the primitive cell, the phonons are merely interpolated, so an instability there could be missed.", "The remaining notes are on the crystal's structure and ground state.", "Learned potentials relaxed some other structures of this formula and put them higher, and DFT didn't calculate them, so one may still be lower."], "on_the_method": {"known_error": "In our tests on 39 superconductors it gave 0.3 to 5.5 times the measured transition temperature, and typically 1.3 times, on 20 its λ was typically 1.5 times the value inferred from experiment, and a few metals that hardly superconduct, or don't, got transitions of up to 12 K, but no crystal in those tests has 4f moments. Those runs had passed the checks that this one failed."}}, "run_times": {"this_property": ["Our DFT code, r²SCAN single point, 2 runs (9 atoms): 10 s (45 k-points) and 29 s (539 k-points) on 4 vCPUs (Intel Xeon).", "Our DFT code, r²SCAN relaxation (9 atoms, 200 k-points, 2 steps): 21 s on 4 vCPUs (Intel Xeon).", "Our DFT code, r²SCAN DFPT electron–phonon coupling with its ground state, Boltzmann resistivity and Eliashberg equations (9 atoms, 96 k-points, 12-point q-mesh, 2,592-point fine k- and q-mesh): 26 min on 60 vCPUs (Intel Xeon).", "Together these used 26 vCPU-hours."]}}